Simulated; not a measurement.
{"material": "amorphous Al₅₆Si₄₄ oxide", "family": "silicate glasses and oxynitrides", "design": {"base": "Si", "second": "Al", "second_percent": 56, "third": null, "third_percent": 0, "fourth": null, "fourth_percent": 0, "nitrogen": 0}, "nominal_atomic_percent": {"Al": 20.59, "O": 63.24, "Si": 16.18}, "method": "The learned potential PET-MAD-S 1.6 cooled 6 melts of about 99 atoms (starting temperature 3700 to 4400 K) at 81 to 97 K/ps, with its pressure corrected to DFT's, to 45% of their starting temperature, and then to 300 K in a few ps. r²SCAN+rVV10 then relaxed each glass's atoms and volume at 0 K. Springs kept the hot anions from pairing. So fast a quench leaves more disorder than a real glass has, and the composition may really crystallise or unmix. VASP then calculated the cells in r²SCAN+rVV10 at one k-point, without spin. A cell counts as relaxed if no force is over 0.15 eV/Å. A learned potential proposes how the ions follow a strain or a field, and directions in which it slides are pinned. That can leave one cell's modulus a fifth too high. The moduli are Voigt's averages, an upper bound. Neighbours are counted within 1.32 times the cation's usual distance to its three nearest anions, and their means are over the cations. The mean bond length averages each kind of bond's median. The formation energy is from the elements' crystals and molecules, whose runs had their own cutoff and k-meshes, with no correction. The electrons' responses are plain r²SCAN's. The spectrum is of independent electrons on a finer mesh, with the empty bands raised by HSE06's shift. Tauc's line is fitted where α is 30,000 to 200,000 per cm, and no gap is given where it ends well below the cells' lowest transitions. The index is at 633 nm, from ε∞ in a finite field, with that spectrum's dispersion.", "check_against_measurements": {"summary": "Against measurements on dense films and bulk glasses of oxides and oxynitrides, this method's mean error, and its root-mean-square error in a change, were: density 1% low and 5% (45 cases); Young's modulus 18% low and 21% (29 cases); index 1% high and 3% (34 cases); dielectric constant κ 3% low and 37% (76 cases); Tauc gap 13% low and 23% (31 cases, and 1 with no value). Over amorphous materials of all sorts, they were 1% high and 2% for 50 bond lengths, and 1% high and 13% for 53 coordination numbers. No formation energy or thermal conductivity was compared.", "properties": {"density": {"bar": "met", "least_change_taken_as_resolved": "12%"}, "Young's modulus": {"bar": "missed, with an error in a change of 21% (23% among films), against a bar of 11% and 64% for predicting no change", "least_change_taken_as_resolved": "26%"}, "refractive index": {"bar": "missed, with an error in a change of 4.1% among films, against a bar of 3.5% and 19% for predicting no change", "least_change_taken_as_resolved": "7%"}, "dielectric constant κ": {"bar": "missed, with an error in a change of 37% (45% among films), against a bar of 15% and 90% for predicting no change", "least_change_taken_as_resolved": "45%"}, "Tauc gap": {"bar": "missed, with an error in a change of 23%, against a bar of 9% and 39% for predicting no change", "least_change_taken_as_resolved": "26%"}, "mean bond length": {"bar": "missed, with an error in a change of 2.7% among films, against a bar of 2% and 22% for predicting no change", "least_change_taken_as_resolved": "4%"}, "mean coordination number": {"bar": "missed, with an error in a change of 13% (15% among films), against a bar of 10% and 69% for predicting no change", "least_change_taken_as_resolved": "17%"}}}, "density_g_per_cm3": {"mean": 2.718, "standard_error": 0.075, "cells": 6}, "youngs_modulus_gpa": {"mean": 108.015, "standard_error": 8.554, "cells": 6}, "refractive_index": {"mean": 1.596, "standard_error": 0.011, "cells": 4}, "static_dielectric_constant": {"mean": 6.47, "standard_error": 0.199, "cells": 4}, "tauc_gap_ev": {"mean": 6.213, "standard_error": 0.093, "cells": 4}, "mean_coordination": {"mean": 4.261, "standard_error": 0.05, "cells": 6}, "mean_bond_length_angstrom": {"mean": 1.725, "standard_error": 0.007, "cells": 6}, "formation_energy_ev_per_atom": {"mean": -3.055, "standard_error": 0.005, "cells": 6}, "reuss_lower_bound_on_youngs_modulus_gpa": 100.609, "neighbours": {"Al": {"O": {"number": 4.434, "median_distance_angstrom": 1.799}}, "O": {"Al": {"number": 1.443, "median_distance_angstrom": 1.799}, "Si": {"number": 1.035, "median_distance_angstrom": 1.623}}, "Si": {"O": {"number": 4.042, "median_distance_angstrom": 1.623}}}, "spectrum": {"note": "Near and below the gap it includes the defect states that so fast a quench leaves.", "photon_energy_ev": [5.2, 5.7, 6.2, 6.7, 7.2, 7.7, 8.2, 8.7, 9.2], "epsilon_2": [0.0, 0.003, 0.018, 0.069, 0.16, 0.277, 0.485, 0.702, 0.88]}, "notes_on_the_results": {"remarks": ["HSE06's highest filled and lowest empty levels at Γ, which may be a defect's, lie 5.82, 5.64, 5.90, 5.81 eV apart in the cells. It puts the six levels on each side of the gap 1.17 eV further apart, on average, than r²SCAN does.", "Tauc's line is fitted to the cells' mean r²SCAN spectrum of independent electrons, raised by that much, where α is 30,000 to 200,000 cm⁻¹. α first reaches 10,000 cm⁻¹ at 6.55 eV and 100,000 cm⁻¹ at 8.10 eV.", "The cells' own indices are 1.591, 1.577, 1.590, 1.626, and those cells' mean density is 2.794 g/cm³."]}, "run_times": ["melt and quench on the learned potential PET-MAD-S 1.6 (with VASP's single points, to correct its pressure), 5 runs (98 atoms): 3,526 to 5,509 s each on 4 vCPUs (AMD EPYC, Intel Xeon).", "r²SCAN+rVV10 relaxation in VASP, 6 runs (98 to 103 atoms): 179 to 412 s each on 16 vCPUs (AMD EPYC, Intel Xeon).", "r²SCAN response to a field in VASP, 4 runs (98 to 103 atoms): 482 to 956 s each on 16 vCPUs (AMD EPYC, Intel Xeon).", "r²SCAN+rVV10 force constants in VASP, 4 runs (98 to 103 atoms): 470 to 578 s each on 16 vCPUs (AMD EPYC).", "r²SCAN+rVV10 elastic constants in VASP, 6 runs (98 to 103 atoms): 525 to 834 s each on 16 vCPUs (AMD EPYC).", "HSE06 levels in VASP, 4 runs (98 to 103 atoms): 80 to 139 s each on 16 vCPUs (AMD EPYC, Intel Xeon).", "r²SCAN optical spectrum in VASP, 4 runs (98 to 103 atoms): 331 to 676 s each on 16 vCPUs (AMD EPYC, Intel Xeon).", "melt and quench on the learned potential PET-MAD-S 1.6 (103 atoms): 5,330 s on 4 vCPUs (AMD EPYC)."]}